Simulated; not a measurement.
{"formula": "YRu2Si2", "space_group": "I4/mmm", "property": "phonon spectrum", "method": {"name": "harmonic phonons by finite displacements in r²SCAN", "program": "The DFT code for the forces and phonopy 4.13 for the interpolation, with our own scripts for the force constants and sums", "known_error": "In our tests on crystals that r²SCAN makes metals without moments, the entropy at 298 K was typically 2% from the measured one and at worst 13% too low (13 crystals), the highest optical frequency at Γ, without any longitudinal shift, typically 4% and at worst 14% (14), and the zone's boundary wasn't tested."}, "notes": ["The force constants are from frozen waves at 10 distinct wavevectors, on a superlattice that is at least 11 Å across.", "The electrons are smeared by 0.15 eV, which weakens any anomaly that comes from the Fermi surface.", "The sums over the modes are given whether or not the crystal survives to each temperature, and leave out anharmonicity, thermal expansion and the electrons' part.", "The k-points can move a metal's low modes far: in our tests a denser mesh raised one by half in one metal, and made a large imaginary one real in another.", "An instability that the Fermi surface causes between the calculated wavevectors could be missed, as could a weak one to a uniform strain.", "The Debye temperature is that of a Debye spectrum with the same mean frequency, and can lie far from the usual one, which rests on the sound waves.", "The dispersion's lines are in the reciprocal axes of the conventional cell, and run from Γ up to the wave that doubles the primitive cell. A point with * is interpolated, which is least sure for the lowest branches, and can make a real mode imaginary.", "Wavevectors q are in the reciprocal axes of the conventional cell."], "structure": {"cell": {"a": 4.166, "c": 9.533}, "sites": [["Y", "2a", 0, 0, 0], ["Ru", "4d", 0, 0.5, 0.25], ["Si", "4e", 0, 0, 0.367]], "relaxed_in": "r²SCAN", "starting_structure": "a calculated one from the Materials Project"}, "values": {"has_imaginary_modes": false, "highest_frequency_cm-1": 400, "optical_frequencies_at_gamma_cm-1": [140, 140, 143, 184, 208, 208, 349, 386, 386, 394, 400, 400], "frequencies_at_zone_boundary_cm-1": {"q = (0, 0, 1)": [91, 91, 121, 121, 142, 154, 172, 197, 197, 335, 376, 392, 392, 395, 395], "q = (1/2, 0, 1/2)": [99, 119, 121, 129, 153, 164, 174, 215, 228, 335, 364, 377, 387, 392, 392], "q = (1/2, 1/2, 0)": [120, 122, 128, 128, 144, 184, 196, 197, 216, 342, 369, 370, 373, 390, 396]}, "dispersion_cm-1": {"(ζ, 0, 0)": {"ζ = 0": [0, 0, 0, 140, 140, 143, 184, 208, 208, 349, 386, 386, 394, 400, 400], "ζ = 1/4*": [65, 75, 111, 137, 137, 143, 187, 199, 221, 344, 369, 386, 393, 395, 396], "ζ = 1/2": [117, 118, 120, 131, 146, 161, 170, 216, 228, 335, 364, 384, 388, 388, 393], "ζ = 3/4*": [113, 121, 122, 122, 149, 151, 171, 186, 223, 328, 370, 389, 392, 392, 395], "ζ = 1": [91, 91, 121, 121, 142, 154, 172, 197, 197, 335, 376, 392, 392, 395, 395]}, "(ζ, ζ, 0)": {"ζ = 0": [0, 0, 0, 140, 140, 143, 184, 208, 208, 349, 386, 386, 394, 400, 400], "ζ = 1/8*": [47, 49, 89, 135, 139, 145, 183, 207, 213, 346, 375, 383, 397, 397, 398], "ζ = 1/4": [90, 92, 126, 130, 131, 173, 182, 202, 216, 341, 366, 378, 388, 394, 398], "ζ = 3/8*": [119, 121, 121, 129, 130, 189, 192, 206, 206, 340, 366, 372, 378, 393, 394], "ζ = 1/2": [120, 122, 128, 128, 144, 184, 196, 197, 216, 342, 369, 370, 373, 390, 396]}, "(0, 0, ζ)": {"ζ = 0": [0, 0, 0, 140, 140, 143, 184, 208, 208, 349, 386, 386, 394, 400, 400], "ζ = 1/4*": [29, 29, 49, 137, 137, 143, 183, 206, 206, 349, 386, 386, 389, 399, 399], "ζ = 1/2": [56, 56, 95, 132, 132, 145, 179, 202, 202, 346, 379, 386, 386, 398, 398], "ζ = 3/4*": [80, 80, 126, 126, 130, 150, 174, 198, 198, 339, 376, 389, 389, 397, 397], "ζ = 1": [91, 91, 121, 121, 142, 154, 172, 197, 197, 335, 376, 392, 392, 395, 395]}}, "density_of_states": {"bin_width_cm-1": 25, "percent_of_modes": [0, 0, 1, 3, 12, 17, 5, 10, 9, 1, 0, 0, 0, 7, 8, 26, 0]}, "mean_frequency_cm-1": 242, "mean_frequency_by_element_cm-1": {"Y": 126, "Ru": 196, "Si": 345}, "debye_temperature_of_the_mean_frequency_K": 463, "widest_gap_cm-1": 93, "branch_groups": [{"branches": 9, "range_cm-1": [0, 234], "kinetic_energy_percent": {"Ru": 57, "Y": 33}}, {"branches": 1, "range_cm-1": [327, 349], "kinetic_energy_percent": {"Si": 76, "Ru": 24}}, {"branches": 5, "range_cm-1": [363, 400], "kinetic_energy_percent": {"Si": 87, "Ru": 13}}], "zero_point_energy_meV_per_atom": 44.9, "vibrational_free_energy_meV_per_atom": {"50 K": 45, "100 K": 43, "200 K": 30, "298 K": 7, "600 K": -102, "1000 K": -305}, "vibrational_entropy_J_per_K_mol_atoms": {"50 K": 1.6, "100 K": 7.0, "200 K": 17.7, "298 K": 25.9, "600 K": 42.2, "1000 K": 54.7}, "isochoric_heat_capacity_J_per_K_mol_atoms": {"50 K": 4.3, "100 K": 11.5, "200 K": 19.1, "298 K": 21.9, "600 K": 24.1, "1000 K": 24.6}, "isochoric_specific_heat_at_298_K_J_per_g_K": 0.315, "mean_on_site_force_constant_N_per_m": {"Y": 86, "Ru": 270, "Si": 208}, "rms_displacement_along_one_axis_at_298_K_Å": {"Y": 0.078, "Ru": 0.059, "Si": 0.066}, "rms_displacement_along_one_axis_at_0_K_Å": {"Y": 0.04, "Ru": 0.032, "Si": 0.045}, "rms_displacement_by_axis_at_298_K_Å": {"Y": {"c": 0.078, "perpendicular to c": 0.078}, "Ru": {"c": 0.067, "perpendicular to c": 0.054}, "Si": {"c": 0.07, "perpendicular to c": 0.064}}}, "ground_state": {"method": "r²SCAN", "program": "dft", "energy_above_hull_meV_per_atom": 0, "magnetic_order": "none"}, "notes_on_the_results": {"notes": ["The zone's boundary is listed only where a wave doubles the cell. The softest mode there has 85% of its kinetic energy on Ru and 15% on Si, and moves the atoms mostly perpendicular to c. Ru moves furthest."]}, "run_times": {"this_property": ["r²SCAN single point, 22 runs: from 7 s (5 atoms, 1,152 k-points) to 6.4 min (20 atoms, 288 k-points) on 4 vCPUs, summing to 49 min.", "r²SCAN single point, 10 runs: from 13 s (5 atoms, 1,152 k-points) to 74 s (20 atoms, 288 k-points) on 16 vCPUs, summing to 6.6 min.", "r²SCAN single point, 4 runs (20 atoms, 288 k-points): 4 s each on one H100 GPU, summing to 16 s.", "phonopy, phonon spectrum and thermal properties from given force constants (5 atoms): 1 s on 4 vCPUs (Intel Xeon).", "phonopy, phonon density of states from given force constants (5 atoms): 2 s on 4 vCPUs (Intel Xeon).", "phonopy, phonon dispersion from given force constants (5 atoms): 1 s on 4 vCPUs (Intel Xeon).", "Together these used 5.0 vCPU-hours and 16 s of an H100."]}}